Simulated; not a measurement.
{"film": "amorphous Ta₂O₅", "gas": "H₂O", "bond": "Ta–O", "reaction": "Ta–O + H₂O → Ta–OH + H–O", "method": "Plane-wave PAW DFT in VASP 6.6.1, at Γ, in fixed periodic cells with one molecule and no spin. The learned potential PET-MAD, with D3(BJ), proposed paths from each bond's roomiest sides, chose the bonds that DFT repeats, and chose the optimiser's steps. r²SCAN+rVV10 converged every minimum and saddle on its own forces at 400 eV, and relaxed down both sides of each saddle. Vibrations, and the energies that an outcome or a doubt quotes, are also at those settings. The other energies are single points at those structures, at 600 eV and with harder PAW datasets for most non-metals, in r²SCAN+rVV10, r²SCAN, rev-vdW-DF2 and PBE0-D3(BJ), of which the last three may prefer other structures. The top and the products were also tried as a triplet and with opposed spins, in r²SCAN+rVV10.", "cells": "The film is modelled by 6 periodic cells, with no surface, which were chosen from 8 for a low energy and a wide gap. First the learned potential PET-MAD-S 1.6 quenched them from the melt at a median of about 70 K/ps, with springs to keep hot anions from pairing. r²SCAN, in an earlier build of our DFT code, then aged each by keeping whichever of over 100 local disturbances lowered it, and r²SCAN+rVV10 relaxed it to zero stress. This record uses 3 of them, with their atoms relaxed again in VASP.", "atoms_in_a_cell": {"O": 75, "Ta": 30}, "check_against_measurements": "These reactions missed our check against the literature, which is thin, and covers only H₂O and H₂ at Si–O, Ge–O, Si–Si and Si–N. With zero-point energies, r²SCAN+rVV10's lowest energies of reaction were 0.5 to 1.6 eV under four measured enthalpies, in silica, a sodium silicate and amorphous silicon, with one sign right. That mean error of 1.1 eV, or 530% of their size, misses both our first mark of 35% and the looser 0.3 eV that replaced it. Looking afterwards, we found each measured value between our lowest and typical ones, so these quickly made cells' most strained bonds are probably weaker than those that such measurements see. Only two of three measured orders were right, as H₂ came out harder to free from silicon than from its nitride. Two barriers met their mark of 25% on average, which says little: H₂'s release from silicon was 36% too high, and SiO₂'s typical barrier for H₂O matched a value that a model only extrapolates from the growth of cracks.", "known_errors": "In 14 such reactions of small molecules, all four functionals put the top too low against CCSD(T), by 0.16 to 0.23 eV on average (12 to 18%). So their agreement doesn't bound the error, and a rate may be 10³ to 10⁴ times too high at 25 °C, though tunnelling would raise the true one. Their energies of reaction were 0.03 to 0.05 eV off (4 to 8%). At 26 bonds in films, none of them a sulphide or selenide, our second DFT code agreed in r²SCAN+rVV10 to about 0.01 eV (1 to 2%). So did a 2×2×2 mesh, but for In₂O₃ and silicon's Si–Si, where it was 0.05 to 0.08 eV higher (3 to 13%). The search can miss the molecule's lowest pose near a bond, which leaves a barrier too low. The rest is by the learned potential. In a cell twice as wide, tops moved by 0.05 eV on average (3%) and products by 0.08 eV (13%), mostly down. The choice of random bonds leaves a typical value unsure by about 0.2 eV (11% of a top, and 27% of an energy of reaction), and a lowest value depends on these cells' few most strained bonds. The search is less sure in a film with a metal. In three of six such cases, twice the effort found a top or products 0.3 to 0.4 eV lower (about half the lowest values' mean size). It moved medians by up to 0.4 eV (45% of their mean size) for H₂O, and by up to 1.9 eV (160%) for HBr in Al₂O₃, so a large molecule's typical values in a dense film mean little.", "definitions": "The molecule H–Y splits across one of the film's bonds M–X, to give M–Y and X–H. Here M is Ta, X is O, and Y is the molecule's O. At a metal, Y usually ends among several cations, of which M is only one and needn't be the nearest, so a film's different bonds can give much the same products. Energies over the free gas include the strain of making room in a cell of fixed volume, which a surface would spare, and which can outweigh the bonds' own energies in a dense film or for a large molecule. The molecule reacts alone, inside the film. A second molecule, a surface, a charge or a radical can lower the barrier greatly. Other reactions, as where H goes to an atom that isn't bonded to M, weren't searched, and may be easier or end lower. These products too may lie lower once they have moved further apart. The top is the path's highest saddle, and the barrier counts from the lowest minimum found before it, which is usually the intact molecule near the bond or bound to M. Its way through the film to that minimum isn't included, and may be the slower step. The potential also proposed other forms of the molecule and of the products near the path's two ends, and the ways between those and the path weren't followed. The energy of reaction is that of the products' lowest form found. Where the film relaxed lower once the gas was taken away, energies count from that. Rates are for one bond, by harmonic transition-state theory, with no tunnelling or back reaction. Only the molecule, M, X and X's own H vibrate, none more softly than 60 cm⁻¹. A prefactor goes with the barrier as given, and so holds the zero-point term. The rate at 1 bar is the rate once there times the chance that a molecule is there, in equilibrium with an ideal gas, and free energies have each gas at 1 bar. The film needn't last at these temperatures.", "search": "The cells have 522 such bonds. The potential searched 24 at random, and 24 more whose tops or products were their cell's lowest in a quicker look at the rest. At the random ones it found a saddle at 21, the molecule splitting at another bond first at 2 and products that didn't last at 1. Those counts aren't DFT's. At each bond with a barrier the potential then tried eight more poses of the intact molecule, and any in which the film had moved far or settled was passed over. DFT relaxed the lowest if it looked likely to add at least 0.08 eV and a tenth to the barrier, beyond any lasting change of the film at the path's start. At 1 of the bonds below, DFT began from a second search, with twice the effort, which had found a lower top or resting pose.", "summary_eV": {"the lowest top over the free gas": {"r²SCAN+rVV10": -0.46, "r²SCAN": -0.17, "rev-vdW-DF2": -0.31, "PBE0-D3(BJ)": -0.23, "note": "M and X stay bonded."}, "the barrier at the bond with the lowest top": {"r²SCAN+rVV10": 0.37, "r²SCAN": 0.37, "rev-vdW-DF2": 0.32, "PBE0-D3(BJ)": 0.43, "note": "M and X stay bonded."}, "the lowest energy of reaction": {"r²SCAN+rVV10": -1.36, "r²SCAN": -1.09, "rev-vdW-DF2": -1.11, "PBE0-D3(BJ)": -1.18, "note": "M and X stay bonded."}, "a typical top over the free gas": {"r²SCAN+rVV10": 0.99, "r²SCAN": 1.28, "rev-vdW-DF2": 1.16, "PBE0-D3(BJ)": 1.16, "note": "It's over 3 bonds. M and X stay bonded at 3 of them. A doubt at one of them: The path's own end is only 0.06 eV under its top, so the way on to the products' lowest form may pass higher."}, "a typical barrier": {"note": "None is given at a metal, where it would mostly measure dragging a bound molecule from another cation to a crowded bond."}, "a typical energy of reaction": {"r²SCAN+rVV10": 0.07, "r²SCAN": 0.35, "rev-vdW-DF2": 0.27, "PBE0-D3(BJ)": 0.21, "note": "It's over 3 bonds. M and X stay bonded at 3 of them."}}, "methods_agree_on": {"the sign of the lowest energy of reaction": true, "the sign of a typical energy of reaction": true, "the order of the bonds' tops": true, "the order of their energies of reaction": true}, "bonds": [{"cell": 1, "atoms_M_and_X": [88, 1], "chosen_for": "being typical", "outcome": "The path has one saddle. The barrier counts from another minimum of the molecule's, which lies 0.38 eV under the path's start. The molecule rests on another atom than M, and the barrier includes its move from there, where it may split more easily. The products' lowest form is 0.22 eV under the path's own end. M and X stay bonded in the products.", "over_the_free_gas_and_the_bare_film_eV": {"before the top": {"r²SCAN+rVV10": -0.36, "r²SCAN": -0.06, "rev-vdW-DF2": -0.18, "PBE0-D3(BJ)": -0.17}, "top": {"r²SCAN+rVV10": 0.92, "r²SCAN": 1.2, "rev-vdW-DF2": 1.1, "PBE0-D3(BJ)": 1.11}, "products": {"r²SCAN+rVV10": -0.08, "r²SCAN": 0.21, "rev-vdW-DF2": 0.14, "PBE0-D3(BJ)": 0.08}}, "barrier_eV": {"r²SCAN+rVV10": 1.27, "r²SCAN": 1.26, "rev-vdW-DF2": 1.28, "PBE0-D3(BJ)": 1.28}, "r²SCAN+rVV10": {"zero-point_energies_to_add_eV": {"before the top": 0.14, "top": 0.02, "products": 0.11}, "top's_imaginary_wavenumber_with_the_rest_of_the_film_held_per_cm": 417, "bare_film": {"M's_neighbours_Å": "O 1.81, O 1.87, O 1.88, O 2.04, O 2.14", "X's_neighbours_Å": "Ta 1.81, Ta 2.05", "angles_at_X_from_M_degrees": [141], "distances_Å": {"M–X": 1.81}, "Bader_charges": {"M": 2.9, "X": -1.14}, "gap_at_Γ_eV": {"r²SCAN+rVV10": 3.7, "PBE0-D3(BJ)": 5.52}}, "before the top": {"distances_Å": {"M–X": 1.82, "M–Y": 3.62, "Y–H": 1.0, "X–H": 4.86}, "Bader_charges": {"M": 2.9, "X": -1.14, "Y": -1.3, "H": 0.67}, "Y's_neighbours_Å": "H 1.00, H 1.01, Ta 2.22, Ta 2.64", "other_bonds_changed": {"made": {"Ta–O(Y)": 1}}, "gap_at_Γ_eV": {"r²SCAN+rVV10": 3.67, "PBE0-D3(BJ)": 5.49}}, "top": {"distances_Å": {"M–X": 1.97, "M–Y": 2.12, "Y–H": 1.32, "X–H": 1.12}, "Bader_charges": {"M": 2.96, "X": -1.23, "Y": -1.28, "H": 0.62}, "gap_at_Γ_eV": {"r²SCAN+rVV10": 3.69, "PBE0-D3(BJ)": 5.5}}, "products": {"distances_Å": {"M–X": 2.02, "M–Y": 1.87, "Y–H": 3.42, "X–H": 0.97}, "Bader_charges": {"M": 2.99, "X": -1.25, "Y": -1.24, "H": 0.65}, "Y's_neighbours_Å": "H 0.98, Ta 1.87", "gap_at_Γ_eV": {"r²SCAN+rVV10": 3.73, "PBE0-D3(BJ)": 5.55}}, "atoms_about_M_at_the_top_Å": "Ta(M) 0.00 0.00 0.00; O 0.50 -1.79 0.18; O -1.14 0.08 1.49; O(X) -1.41 -0.45 -1.31; O 1.87 0.76 0.10; H(H) -0.66 0.00 -2.00; O(Y) 0.50 0.61 -1.96; O -0.21 2.15 0.14; H 0.37 1.54 -2.22; O -2.03 1.86 -2.31; Ta 3.34 0.71 -1.32; Ta -3.17 0.24 -2.21; O -3.82 0.67 -0.55; O 0.77 -1.45 -3.64; O 2.75 0.60 -3.20; O -2.22 -0.49 -3.86; O 0.20 1.51 -4.28; O -3.89 -1.61 -2.00; Ta 1.52 0.12 -4.48; Ta -1.02 -1.79 -4.29", "rates": {"25 °C": {"log10_prefactor_per_s": 14.8, "log10_rate_once_there_per_s": -6.6, "log10_rate_at_1_bar_per_s": -10.9, "its_range_over_the_methods": [-15.7, -10.9], "free_energy_of_reaction_eV": 0.48}, "400 °C": {"log10_prefactor_per_s": 14.0, "log10_rate_once_there_per_s": 4.5, "log10_rate_at_1_bar_per_s": -2.4, "its_range_over_the_methods": [-4.6, -2.4], "free_energy_of_reaction_eV": 1.11}, "900 °C": {"log10_prefactor_per_s": 13.8, "log10_rate_once_there_per_s": 8.4, "log10_rate_at_1_bar_per_s": 0.7, "its_range_over_the_methods": [-0.6, 0.7], "free_energy_of_reaction_eV": 1.89}}}}, {"cell": 2, "atoms_M_and_X": [76, 23], "chosen_for": "a low top", "outcome": "The path has one saddle. The molecule rests on another atom than M, and the barrier includes its move from there, where it may split more easily. The products' lowest form is 0.06 eV under the path's own end. M and X stay bonded in the products.", "over_the_free_gas_and_the_bare_film_eV": {"before the top": {"r²SCAN+rVV10": -0.84, "r²SCAN": -0.54, "rev-vdW-DF2": -0.64, "PBE0-D3(BJ)": -0.66}, "top": {"r²SCAN+rVV10": -0.46, "r²SCAN": -0.17, "rev-vdW-DF2": -0.31, "PBE0-D3(BJ)": -0.23}, "products": {"r²SCAN+rVV10": -0.61, "r²SCAN": -0.31, "rev-vdW-DF2": -0.48, "PBE0-D3(BJ)": -0.37}}, "barrier_eV": {"r²SCAN+rVV10": 0.37, "r²SCAN": 0.37, "rev-vdW-DF2": 0.32, "PBE0-D3(BJ)": 0.43}, "r²SCAN+rVV10": {"zero-point_energies_to_add_eV": {"before the top": 0.12, "top": 0.0, "products": 0.1}, "top's_imaginary_wavenumber_with_the_rest_of_the_film_held_per_cm": 274, "bare_film": {"M's_neighbours_Å": "O 1.85, O 1.86, O 1.90, O 1.94, O 2.06", "X's_neighbours_Å": "Ta 1.82, Ta 2.06", "angles_at_X_from_M_degrees": [139], "distances_Å": {"M–X": 2.06}, "Bader_charges": {"M": 2.92, "X": -1.13}, "gap_at_Γ_eV": {"r²SCAN+rVV10": 3.69, "PBE0-D3(BJ)": 5.52}}, "before the top": {"distances_Å": {"M–X": 2.08, "M–Y": 2.87, "Y–H": 0.98, "X–H": 2.25}, "Bader_charges": {"M": 2.92, "X": -1.15, "Y": -1.29, "H": 0.67}, "Y's_neighbours_Å": "H 0.98, H 0.98, Ta 2.33", "other_bonds_changed": {"made": {"Ta–O(Y)": 1}}, "gap_at_Γ_eV": {"r²SCAN+rVV10": 3.7, "PBE0-D3(BJ)": 5.53}}, "top": {"distances_Å": {"M–X": 2.28, "M–Y": 2.49, "Y–H": 1.29, "X–H": 1.13}, "Bader_charges": {"M": 2.89, "X": -1.24, "Y": -1.28, "H": 0.66}, "other_bonds_changed": {"made": {"Ta–O(Y)": 1}}, "gap_at_Γ_eV": {"r²SCAN+rVV10": 3.69, "PBE0-D3(BJ)": 5.52}}, "products": {"distances_Å": {"M–X": 2.26, "M–Y": 2.18, "Y–H": 2.77, "X–H": 1.0}, "Bader_charges": {"M": 2.93, "X": -1.25, "Y": -1.27, "H": 0.66}, "Y's_neighbours_Å": "H 0.97, Ta 2.06, Ta 2.18", "other_bonds_changed": {"made": {"O–Ta": 1, "Ta–O(Y)": 1}}, "gap_at_Γ_eV": {"r²SCAN+rVV10": 3.63, "PBE0-D3(BJ)": 5.47}}, "atoms_about_M_at_the_top_Å": "Ta(M) 0.00 0.00 0.00; O 1.63 0.49 -0.74; O -0.48 1.76 0.35; O 0.83 -0.84 1.44; O -0.23 -1.43 -1.36; O(X) -1.83 -1.05 0.86; H(H) -2.37 -0.30 0.20; O(Y) -2.31 0.58 -0.74; O -0.81 1.96 -2.36; H -2.89 0.27 -1.46; Ta -1.78 2.70 -0.87; O -0.46 -3.41 1.05; Ta -2.32 -2.76 1.49; O -1.80 -0.22 -3.56; O -3.12 -1.99 -1.81; O -4.48 0.94 1.31; O -3.88 2.62 -0.99; O -3.25 -1.70 3.11", "rates": {"25 °C": {"log10_prefactor_per_s": 14.7, "log10_rate_once_there_per_s": 8.4, "log10_rate_at_1_bar_per_s": 8.4, "its_range_over_the_methods": [7.4, 9.2], "free_energy_of_reaction_eV": -0.05}, "400 °C": {"log10_prefactor_per_s": 13.6, "log10_rate_once_there_per_s": 10.8, "log10_rate_at_1_bar_per_s": 8.1, "its_range_over_the_methods": [5.9, 8.1], "free_energy_of_reaction_eV": 0.59}, "900 °C": {"log10_prefactor_per_s": 13.3, "log10_rate_once_there_per_s": 11.6, "log10_rate_at_1_bar_per_s": 6.8, "its_range_over_the_methods": [5.5, 6.8], "free_energy_of_reaction_eV": 1.39}}}}, {"cell": 2, "atoms_M_and_X": [91, 74], "chosen_for": "being typical", "outcome": "The path has one saddle. The barrier counts from another minimum of the molecule's, which lies 0.13 eV under the path's start. The molecule rests on another atom than M, and the barrier includes its move from there, where it may split more easily. With the rest of the film held, the reacting atoms have no unstable vibration at the top, so their softest stands in for it, and any rate is rougher. The products' lowest form is 1.11 eV under the path's own end. M and X stay bonded in the products.", "over_the_free_gas_and_the_bare_film_eV": {"before the top": {"r²SCAN+rVV10": 0.02, "r²SCAN": 0.33, "rev-vdW-DF2": 0.14, "PBE0-D3(BJ)": 0.22}, "top": {"r²SCAN+rVV10": 1.03, "r²SCAN": 1.33, "rev-vdW-DF2": 1.18, "PBE0-D3(BJ)": 1.2}, "products": {"r²SCAN+rVV10": -0.15, "r²SCAN": 0.17, "rev-vdW-DF2": 0.0, "PBE0-D3(BJ)": 0.09}}, "barrier_eV": {"r²SCAN+rVV10": 1.0, "r²SCAN": 1.0, "rev-vdW-DF2": 1.04, "PBE0-D3(BJ)": 0.99}, "r²SCAN+rVV10": {"zero-point_energies_to_add_eV": {"before the top": 0.13, "top": 0.07, "products": 0.16}, "bare_film": {"M's_neighbours_Å": "O 1.87, O 1.93, O 2.01, O 2.05, O 2.11, O 2.21", "X's_neighbours_Å": "Ta 1.98, Ta 2.05, Ta 2.20", "angles_at_X_from_M_degrees": [108, 124], "distances_Å": {"M–X": 2.05}, "Bader_charges": {"M": 2.92, "X": -1.26}, "gap_at_Γ_eV": {"r²SCAN+rVV10": 3.69, "PBE0-D3(BJ)": 5.52}}, "before the top": {"distances_Å": {"M–X": 2.02, "M–Y": 3.23, "Y–H": 1.0, "X–H": 3.32}, "Bader_charges": {"M": 2.9, "X": -1.25, "Y": -1.31, "H": 0.67}, "Y's_neighbours_Å": "H 1.00, H 1.01, Ta 2.12", "other_bonds_changed": {"made": {"O–Ta": 1, "Ta–O(Y)": 1}}, "gap_at_Γ_eV": {"r²SCAN+rVV10": 3.55, "PBE0-D3(BJ)": 5.39}}, "top": {"distances_Å": {"M–X": 2.36, "M–Y": 2.58, "Y–H": 1.37, "X–H": 1.07}, "Bader_charges": {"M": 2.91, "X": -1.32, "Y": -1.27, "H": 0.64}, "other_bonds_changed": {"made": {"Ta–O(Y)": 1}}, "gap_at_Γ_eV": {"r²SCAN+rVV10": 3.66, "PBE0-D3(BJ)": 5.48}}, "products": {"distances_Å": {"M–X": 2.28, "M–Y": 2.16, "Y–H": 3.22, "X–H": 0.98}, "Bader_charges": {"M": 2.92, "X": -1.28, "Y": -1.26, "H": 0.65}, "Y's_neighbours_Å": "H 0.99, Ta 2.16, Ta 2.16", "other_bonds_changed": {"made": {"Ta–O(Y)": 1}}, "gap_at_Γ_eV": {"r²SCAN+rVV10": 3.71, "PBE0-D3(BJ)": 5.54}}, "atoms_about_M_at_the_top_Å": "Ta(M) 0.00 0.00 0.00; O -0.13 0.19 -1.86; O 1.83 0.47 0.13; O 0.05 2.05 -0.28; O -1.58 -1.36 -0.57; O -1.97 0.82 0.50; H(H) -0.85 -0.35 2.15; O(X) -0.30 0.57 2.27; O 0.86 -2.26 0.04; O(Y) -1.10 -1.61 1.69; O 1.56 -1.35 2.33; Ta -1.14 -3.14 0.20; H -0.93 -2.03 2.56; Ta -2.08 1.88 2.33; O -0.91 3.19 1.84; Ta 0.99 -0.15 3.73; O 2.30 1.32 3.11; O -2.75 0.10 3.09; O -0.02 -3.82 1.79; O -2.61 -3.59 1.35; O -0.11 -1.38 4.55; O 0.35 1.27 4.93; O -1.84 -3.07 4.20", "rates": {"25 °C": {"log10_prefactor_per_s": 13.8, "log10_rate_once_there_per_s": -3.2, "log10_rate_at_1_bar_per_s": -13.7, "its_range_over_the_methods": [-18.9, -13.7], "free_energy_of_reaction_eV": 0.48}, "400 °C": {"log10_prefactor_per_s": 13.4, "log10_rate_once_there_per_s": 5.9, "log10_rate_at_1_bar_per_s": -3.9, "its_range_over_the_methods": [-6.2, -3.9], "free_energy_of_reaction_eV": 1.16}, "900 °C": {"log10_prefactor_per_s": 13.3, "log10_rate_once_there_per_s": 9.0, "log10_rate_at_1_bar_per_s": -0.4, "its_range_over_the_methods": [-1.7, -0.4], "free_energy_of_reaction_eV": 2.05}}}, "doubts": ["Some of these results are doubtful; see the notes after them."], "notes_on_the_results": {"doubts": ["The path's own end is only 0.06 eV under its top, so the way on to the products' lowest form may pass higher."]}}, {"cell": 3, "atoms_M_and_X": [90, 60], "chosen_for": "low products", "outcome": "The path has one saddle. The barrier counts from another minimum of the molecule's, which lies 0.84 eV under the path's start. The molecule rests on another atom than M, and the barrier includes its move from there, where it may split more easily. M and X stay bonded in the products.", "over_the_free_gas_and_the_bare_film_eV": {"before the top": {"r²SCAN+rVV10": -1.12, "r²SCAN": -0.86, "rev-vdW-DF2": -0.88, "PBE0-D3(BJ)": -0.99}, "top": {"r²SCAN+rVV10": 0.28, "r²SCAN": 0.54, "rev-vdW-DF2": 0.52, "PBE0-D3(BJ)": 0.39}, "products": {"r²SCAN+rVV10": -1.36, "r²SCAN": -1.09, "rev-vdW-DF2": -1.11, "PBE0-D3(BJ)": -1.18}}, "barrier_eV": {"r²SCAN+rVV10": 1.4, "r²SCAN": 1.4, "rev-vdW-DF2": 1.4, "PBE0-D3(BJ)": 1.39}, "r²SCAN+rVV10": {"zero-point_energies_to_add_eV": {"before the top": 0.12, "top": 0.02, "products": 0.11}, "top's_imaginary_wavenumber_with_the_rest_of_the_film_held_per_cm": 855, "bare_film": {"M's_neighbours_Å": "O 1.89, O 1.92, O 1.99, O 2.02, O 2.04, O 2.14", "X's_neighbours_Å": "Ta 1.92, Ta 1.96", "angles_at_X_from_M_degrees": [143], "distances_Å": {"M–X": 1.92}, "Bader_charges": {"M": 2.99, "X": -1.19}, "gap_at_Γ_eV": {"r²SCAN+rVV10": 3.66, "PBE0-D3(BJ)": 5.48}}, "before the top": {"distances_Å": {"M–X": 1.91, "M–Y": 3.34, "Y–H": 1.03, "X–H": 3.92}, "Bader_charges": {"M": 2.98, "X": -1.18, "Y": -1.31, "H": 0.67}, "Y's_neighbours_Å": "H 0.98, H 1.03, Ta 2.14", "other_bonds_changed": {"made": {"Ta–O(Y)": 1}}, "gap_at_Γ_eV": {"r²SCAN+rVV10": 3.67, "PBE0-D3(BJ)": 5.49}}, "top": {"distances_Å": {"M–X": 2.1, "M–Y": 2.1, "Y–H": 1.26, "X–H": 1.18}, "Bader_charges": {"M": 2.99, "X": -1.26, "Y": -1.23, "H": 0.62}, "gap_at_Γ_eV": {"r²SCAN+rVV10": 3.73, "PBE0-D3(BJ)": 5.55}}, "products": {"distances_Å": {"M–X": 2.12, "M–Y": 2.07, "Y–H": 2.97, "X–H": 0.98}, "Bader_charges": {"M": 3.03, "X": -1.29, "Y": -1.3, "H": 0.64}, "Y's_neighbours_Å": "H 1.00, Ta 2.07, Ta 2.25", "other_bonds_changed": {"made": {"O–Ta": 1, "Ta–O(Y)": 1}, "parted": {"O–Ta": 1, "O–Ta(M)": 1}}, "gap_at_Γ_eV": {"r²SCAN+rVV10": 3.75, "PBE0-D3(BJ)": 5.56}}, "atoms_about_M_at_the_top_Å": "Ta(M) 0.00 0.00 0.00; O 0.53 1.71 -0.56; O -1.94 0.14 0.32; O -0.17 0.87 1.81; O(Y) 1.71 -0.51 1.10; O(X) 1.48 -0.99 -1.12; O -0.39 -1.96 0.70; H(H) 1.85 -1.11 0.00; O -1.10 -0.52 -1.91; H 1.39 -0.98 1.89; O 3.62 0.50 -0.36; Ta 3.30 -0.52 -1.88; O 1.18 -2.47 2.89; O 2.52 0.73 -3.24; O 3.82 0.79 2.78; O 4.11 -2.11 -1.28", "rates": {"25 °C": {"log10_prefactor_per_s": 14.4, "log10_rate_once_there_per_s": -9.2, "log10_rate_at_1_bar_per_s": -9.2, "its_range_over_the_methods": [-9.2, -9.1], "free_energy_of_reaction_eV": -0.79}, "400 °C": {"log10_prefactor_per_s": 13.7, "log10_rate_once_there_per_s": 3.2, "log10_rate_at_1_bar_per_s": 2.3, "its_range_over_the_methods": [0.4, 2.3], "free_energy_of_reaction_eV": -0.14}, "900 °C": {"log10_prefactor_per_s": 13.5, "log10_rate_once_there_per_s": 7.5, "log10_rate_at_1_bar_per_s": 3.4, "its_range_over_the_methods": [2.3, 3.4], "free_energy_of_reaction_eV": 0.67}}}}, {"cell": 3, "atoms_M_and_X": [91, 52], "chosen_for": "being typical", "outcome": "The path has one saddle. The barrier counts from another minimum of the molecule's, which lies 0.47 eV under the path's start. The molecule rests on another atom than M, and the barrier includes its move from there, where it may split more easily. The products' lowest form is 0.33 eV under the path's own end. M and X stay bonded in the products.", "over_the_free_gas_and_the_bare_film_eV": {"before the top": {"r²SCAN+rVV10": -0.38, "r²SCAN": -0.1, "rev-vdW-DF2": -0.16, "PBE0-D3(BJ)": -0.22}, "top": {"r²SCAN+rVV10": 1.04, "r²SCAN": 1.31, "rev-vdW-DF2": 1.19, "PBE0-D3(BJ)": 1.18}, "products": {"r²SCAN+rVV10": 0.42, "r²SCAN": 0.67, "rev-vdW-DF2": 0.68, "PBE0-D3(BJ)": 0.47}}, "barrier_eV": {"r²SCAN+rVV10": 1.42, "r²SCAN": 1.41, "rev-vdW-DF2": 1.35, "PBE0-D3(BJ)": 1.4}, "r²SCAN+rVV10": {"zero-point_energies_to_add_eV": {"before the top": 0.09, "top": 0.03, "products": 0.12}, "top's_imaginary_wavenumber_with_the_rest_of_the_film_held_per_cm": 294, "bare_film": {"M's_neighbours_Å": "O 1.82, O 1.96, O 2.00, O 2.02, O 2.07, O 2.10", "X's_neighbours_Å": "Ta 2.04, Ta 2.07, Ta 2.08", "angles_at_X_from_M_degrees": [106, 106], "distances_Å": {"M–X": 2.07}, "Bader_charges": {"M": 2.95, "X": -1.24}, "gap_at_Γ_eV": {"r²SCAN+rVV10": 3.66, "PBE0-D3(BJ)": 5.48}}, "before the top": {"distances_Å": {"M–X": 2.05, "M–Y": 4.01, "Y–H": 1.07, "X–H": 2.27}, "Bader_charges": {"M": 2.95, "X": -1.24, "Y": -1.31, "H": 0.65}, "Y's_neighbours_Å": "H 0.99, H 1.07, Ta 2.21", "other_bonds_changed": {"made": {"Ta–O(Y)": 1}}, "gap_at_Γ_eV": {"r²SCAN+rVV10": 3.73, "PBE0-D3(BJ)": 5.55}}, "top": {"distances_Å": {"M–X": 2.24, "M–Y": 2.45, "Y–H": 1.32, "X–H": 1.11}, "Bader_charges": {"M": 2.94, "X": -1.29, "Y": -1.3, "H": 0.64}, "other_bonds_changed": {"made": {"Ta–O(Y)": 1}}, "gap_at_Γ_eV": {"r²SCAN+rVV10": 3.59, "PBE0-D3(BJ)": 5.41}}, "products": {"distances_Å": {"M–X": 2.22, "M–Y": 2.12, "Y–H": 3.61, "X–H": 0.98}, "Bader_charges": {"M": 2.94, "X": -1.29, "Y": -1.33, "H": 0.64}, "Y's_neighbours_Å": "H 0.99, Ta 2.07, Ta 2.12", "other_bonds_changed": {"made": {"Ta–O(Y)": 1}, "parted": {"O–Ta(M)": 1, "O–Ta": 1}}, "gap_at_Γ_eV": {"r²SCAN+rVV10": 3.68, "PBE0-D3(BJ)": 5.49}}, "atoms_about_M_at_the_top_Å": "Ta(M) 0.00 0.00 0.00; O -0.28 -1.65 -0.66; O -1.21 0.45 1.46; O -1.32 0.95 -1.14; O 1.60 0.42 -1.11; O(X) 1.50 1.00 1.32; O 0.64 -1.25 1.81; H(H) 0.79 1.85 1.21; O(Y) -0.08 2.42 0.40; H 0.57 2.89 -0.16; Ta -1.81 2.77 -0.75; Ta 3.04 1.65 -0.19; Ta 1.54 0.01 3.17; O 2.14 3.17 -0.81; O 3.29 -0.62 2.65; O -0.52 4.00 -1.52; O 3.14 2.87 1.42; O 0.65 4.50 1.72; O -2.05 4.45 0.75", "rates": {"25 °C": {"log10_prefactor_per_s": 13.7, "log10_rate_once_there_per_s": -10.2, "log10_rate_at_1_bar_per_s": -13.2, "its_range_over_the_methods": [-17.7, -13.2], "free_energy_of_reaction_eV": 1.0}, "400 °C": {"log10_prefactor_per_s": 13.4, "log10_rate_once_there_per_s": 2.8, "log10_rate_at_1_bar_per_s": -3.5, "its_range_over_the_methods": [-5.5, -3.5], "free_energy_of_reaction_eV": 1.66}, "900 °C": {"log10_prefactor_per_s": 13.3, "log10_rate_once_there_per_s": 7.2, "log10_rate_at_1_bar_per_s": -0.1, "its_range_over_the_methods": [-1.2, -0.1], "free_energy_of_reaction_eV": 2.5}}}}, {"cell": 3, "atoms_M_and_X": [96, 34], "chosen_for": "a low top", "outcome": "The path has one saddle. The barrier counts from another minimum of the molecule's, which lies 0.00 eV under the path's start. M and X stay bonded in the products.", "over_the_free_gas_and_the_bare_film_eV": {"before the top": {"r²SCAN+rVV10": -1.07, "r²SCAN": -0.79, "rev-vdW-DF2": -0.89, "PBE0-D3(BJ)": -0.87}, "top": {"r²SCAN+rVV10": -0.36, "r²SCAN": -0.09, "rev-vdW-DF2": -0.22, "PBE0-D3(BJ)": -0.13}, "products": {"r²SCAN+rVV10": -0.9, "r²SCAN": -0.62, "rev-vdW-DF2": -0.71, "PBE0-D3(BJ)": -0.67}}, "barrier_eV": {"r²SCAN+rVV10": 0.7, "r²SCAN": 0.7, "rev-vdW-DF2": 0.67, "PBE0-D3(BJ)": 0.74}, "r²SCAN+rVV10": {"zero-point_energies_to_add_eV": {"before the top": 0.11, "top": -0.01, "products": 0.11}, "top's_imaginary_wavenumber_with_the_rest_of_the_film_held_per_cm": 964, "bare_film": {"M's_neighbours_Å": "O 1.81, O 1.85, O 1.90, O 1.99, O 1.99", "X's_neighbours_Å": "Ta 1.85, Ta 1.94", "angles_at_X_from_M_degrees": [134], "distances_Å": {"M–X": 1.85}, "Bader_charges": {"M": 2.92, "X": -1.15}, "gap_at_Γ_eV": {"r²SCAN+rVV10": 3.66, "PBE0-D3(BJ)": 5.48}}, "before the top": {"distances_Å": {"M–X": 1.87, "M–Y": 2.49, "Y–H": 0.99, "X–H": 2.29}, "Bader_charges": {"M": 2.93, "X": -1.17, "Y": -1.34, "H": 0.67}, "Y's_neighbours_Å": "H 0.99, H 1.04, Ta 2.33, Ta 2.49", "other_bonds_changed": {"made": {"Ta–O(Y)": 1}}, "gap_at_Γ_eV": {"r²SCAN+rVV10": 3.66, "PBE0-D3(BJ)": 5.47}}, "top": {"distances_Å": {"M–X": 1.96, "M–Y": 2.35, "Y–H": 1.25, "X–H": 1.21}, "Bader_charges": {"M": 2.93, "X": -1.23, "Y": -1.32, "H": 0.64}, "other_bonds_changed": {"made": {"Ta–O(Y)": 1}}, "gap_at_Γ_eV": {"r²SCAN+rVV10": 3.67, "PBE0-D3(BJ)": 5.48}}, "products": {"distances_Å": {"M–X": 2.02, "M–Y": 2.11, "Y–H": 2.35, "X–H": 0.98}, "Bader_charges": {"M": 2.96, "X": -1.26, "Y": -1.31, "H": 0.65}, "Y's_neighbours_Å": "H 1.00, Ta 2.07, Ta 2.11", "other_bonds_changed": {"made": {"Ta–O(Y)": 1}}, "gap_at_Γ_eV": {"r²SCAN+rVV10": 3.66, "PBE0-D3(BJ)": 5.47}}, "atoms_about_M_at_the_top_Å": "Ta(M) 0.00 0.00 0.00; O 0.09 1.39 1.20; O 1.02 -1.60 0.03; O(X) -1.84 -0.69 0.03; O -0.51 0.88 -1.68; O 1.68 0.64 -0.84; H(H) -1.49 -1.23 1.05; O(Y) -0.54 -1.34 1.86; H -0.71 -1.09 2.81; Ta 0.84 -2.95 1.45; O -2.93 1.51 1.45; Ta -3.65 0.13 0.39; O -3.45 0.89 -1.47; O -3.61 -1.51 1.44; O 1.95 -2.46 2.91; O -0.79 -0.71 4.39; O -0.43 -3.96 2.57; O -4.59 -1.19 -0.91", "rates": {"25 °C": {"log10_prefactor_per_s": 14.5, "log10_rate_once_there_per_s": 2.7, "log10_rate_at_1_bar_per_s": 2.7, "its_range_over_the_methods": [2.1, 3.1], "free_energy_of_reaction_eV": -0.33}, "400 °C": {"log10_prefactor_per_s": 13.7, "log10_rate_once_there_per_s": 8.4, "log10_rate_at_1_bar_per_s": 7.2, "its_range_over_the_methods": [5.2, 7.2], "free_energy_of_reaction_eV": 0.31}, "900 °C": {"log10_prefactor_per_s": 13.4, "log10_rate_once_there_per_s": 10.4, "log10_rate_at_1_bar_per_s": 6.1, "its_range_over_the_methods": [5.0, 6.1], "free_energy_of_reaction_eV": 1.12}}}, "doubts": ["Some of these results are doubtful; see the notes after them."], "notes_on_the_results": {"doubts": ["The path's stretches weren't all joined by saddles' own descents, so it may have a further hump."]}}], "run_times": ["r²SCAN+rVV10 relaxation of the film alone, in VASP, 3 runs (105 atoms): 464 to 549 s each on 16 vCPUs (AMD EPYC).", "a search for the reaction's paths with the learned potential PET-MAD and D3(BJ), 4 runs (108 atoms): 4,559 to 8,218 s each on 8 vCPUs (AMD EPYC, Intel Xeon).", "r²SCAN+rVV10 search for the saddle and its two sides, in VASP, with the learned potential PET-MAD choosing the steps, 6 runs (108 atoms): 1,669 to 4,858 s each on 16 vCPUs (AMD EPYC, Intel Xeon).", "r²SCAN+rVV10 relaxation of the products, in VASP, with the learned potential PET-MAD choosing the steps, 6 runs (108 atoms): 344 to 808 s each on 16 vCPUs (AMD EPYC, Intel Xeon).", "r²SCAN+rVV10 relaxation of the film once the gas is taken out, in VASP, with the learned potential PET-MAD choosing the steps, 9 runs (105 atoms): 246 to 771 s each on 16 vCPUs (AMD EPYC, Intel Xeon).", "a search for the molecule's other poses with the learned potential PET-MAD and D3(BJ), 6 runs (108 atoms): 77 to 127 s each on 4 vCPUs (AMD EPYC).", "single points in r²SCAN+rVV10, then rev-vdW-DF2, then r²SCAN, then PBE0-D3(BJ), in VASP, 22 runs (3 to 108 atoms): 158 to 5,258 s each on 16 vCPUs (AMD EPYC, Intel Xeon).", "r²SCAN+rVV10 vibrations of the reacting atoms, by finite differences, in VASP, 24 runs (105 to 108 atoms): 815 to 3,178 s each on 16 vCPUs (AMD EPYC, Intel Xeon).", "r²SCAN+rVV10 single points with no spin, opposed spins and as a triplet, in VASP, 12 runs (108 atoms): 862 to 2,694 s each on 16 vCPUs (AMD EPYC, Intel Xeon).", "r²SCAN+rVV10 relaxation of the intact molecule, in VASP, with the learned potential PET-MAD choosing the steps, 3 runs (108 atoms): 315 to 401 s each on 16 vCPUs (AMD EPYC, Intel Xeon).", "r²SCAN+rVV10 relaxation and vibrations of the free gas, in VASP (3 atoms): 507 s on 16 vCPUs (Intel Xeon)."]}